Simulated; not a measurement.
{"formula": "Cm4TiO4Se4", "space_group": "C2/m", "property": "relaxed structure and formation energy", "method": {"name": "r²SCAN", "program": "dft", "known_error": "On compounds of Pa to Cm in our tests, with or without rVV10, it missed over 50 measured formation enthalpies by 0.07 to 0.08 eV per atom and 147 volumes by 2.2% on average."}, "notes": ["DFT took every step of the relaxation. No distortion of lower symmetry was looked for, except any that an order of spins or orbitals brings, so the crystal may be unstable against one.", "The values with spin–orbit coupling rest on a further run, with no atom moved and the spins started along c. All the others leave it out. With Pa to Cm we haven't tested the coupling's effect on the formation energy against measurement, and it can differ much between functionals and between programs.", "The hull is built from a list of measured and predicted phases of these elements, in the same method. Most of those were relaxed by a learned potential and then loosely by DFT, which in a few left the potential's cell as it was.", "In our tests the cohesive energies of 22 transition metals missed by 0.4 eV per atom on average, and a compound carries its elements' errors in proportion.", "In our tests the cohesive energies of Th to Cm missed by up to 1 eV per atom.", "The density takes Cm's mass number as 247.", "A label such as Cm1 counts that element's sites, in the structure's order.", "Our list of phases has no other structure of this formula, so none was compared.", "Nearly all the compounds of Cm from which the hull is built are copies of like elements' compounds, so a missing competing phase is likelier than usual.", "Curium has no stable isotope, so this crystal is radioactive.", "Its gap is called direct or indirect in the zone of the magnetic cell, which is twice as large as the crystal's primitive cell and folds its bands.", "r²SCAN can choose the wrong magnetic order, or give one to a crystal that really has none."], "caution": "Some of these results are doubtful; see the notes after them.", "values": {"formation_energy_eV_per_atom": -2.789, "energy_above_hull_meV_per_atom": 0, "cohesive_energy_eV_per_atom": 5.96, "band_gap_eV": 0.59, "gap_is_direct": false, "least_direct_gap_eV": 0.67, "density_g_per_cm3": 8.87, "volume_Å3_per_atom": 20.38, "magnetic_order": "antiferromagnetic", "kind_of_order_is_decided_in_this_method": true, "net_moment_μB_per_formula_unit": 0.0, "formation_energy_with_spin_orbit_eV_per_atom": -2.769, "band_gap_with_spin_orbit_eV": 0.52, "dimensions_of_bonding": 3, "is_polar": false, "nearest_neighbours_Å": {"Ti–O": 1.9, "Cm–O": 2.3, "Ti–Se": 2.65, "Cm–Se": 3.06}, "neighbours": {"Cm1": "4 O (2 at 2.31, 1 at 2.33 and 1 at 2.47 Å) and 4 Se (2 at 3.06 and 2 at 3.27 Å)", "Cm2": "3 O (1 at 2.30 and 2 at 2.34 Å) and 5 Se (1 at 3.08, 2 at 3.10 and 2 at 3.21 Å) [CmO₃Se₅ square antiprism]", "Ti": "2 O at 1.90 Å (180° apart) and 4 Se at 2.65 Å [TiO₂Se₄ octahedron]", "O1": "1 Ti at 1.90 Å and 3 Cm (2 at 2.34 and 1 at 2.47 Å)", "O2": "4 Cm (1 at 2.30, 2 at 2.31 and 1 at 2.33 Å)", "Se1": "6 Cm (2 at 3.06, 2 at 3.10 and 2 at 3.21 Å)", "Se2": "2 Ti at 2.65 Å (92° apart) and 3 Cm (1 at 3.08 and 2 at 3.27 Å)"}, "shortest_distances_of_other_pairs_Å": {"Cm–Ti": 3.51, "Cm–Cm": 3.7, "Ti–Ti": 3.8}, "lowest_mixture_of_other_formulas": [{"formula": "Cm2Se3", "space_group": "Pnma", "share_of_atoms": 0.433, "formation_energy_eV_per_atom": -2.061, "structure_is_by_analogy": true}, {"formula": "Cm2Ti4O11", "space_group": "C2/c", "share_of_atoms": 0.327, "formation_energy_eV_per_atom": -3.452, "structure_is_by_analogy": true}, {"formula": "Cm2O2Se", "space_group": "P-3m1", "share_of_atoms": 0.24, "formation_energy_eV_per_atom": -3.186, "structure_is_by_analogy": true}], "energy_above_that_mixture_meV_per_atom": -2}, "structure": {"cell": {"a": 16.139, "b": 3.803, "c": 9.78, "beta": 118.01}, "sites": [["Cm", "4i", 0.2241, 0, 0.3221], ["Cm", "4i", 0.4756, 0, 0.6681], ["Ti", "2a", 0, 0, 0], ["O", "4i", 0.0517, 0, 0.2188], ["O", "4i", 0.3171, 0, 0.5897], ["Se", "4i", 0.1159, 0, 0.6313], ["Se", "4i", 0.3818, 0, 0.9847]], "relaxed_in": "r²SCAN", "before_relaxation": {"source": "a guess, made by putting other elements into another crystal's structure, with its cell estimated from like compounds, by learned potentials and a fit to DFT's volumes", "space_group": "C2/m", "cell": {"a": 16.063, "b": 3.797, "c": 9.851, "beta": 117.92}, "sites": [["Cm", "4i", 0.2227, 0, 0.3249], ["Cm", "4i", 0.4761, 0, 0.6718], ["Ti", "2a", 0, 0, 0], ["O", "4i", 0.0511, 0, 0.2188], ["O", "4i", 0.3175, 0, 0.5901], ["Se", "4i", 0.1149, 0, 0.6308], ["Se", "4i", 0.379, 0, 0.9817]]}}, "notes_on_the_results": {"notes": ["Through its 4 O and 4 Se, Cm1 shares faces with 3 Cm and 1 Ti, edges with 5 Cm, and corners with 6 Cm and 2 Ti. Through its 3 O and 5 Se, Cm2 shares faces with 4 Cm, edges with 5 Cm and 2 Ti, and corners with 6 Cm. Through its 2 O and 4 Se, Ti shares faces with 2 Cm, edges with 4 Cm and 2 Ti, and corners with 4 Cm.", "The formation energy is relative to antiferromagnetic distorted double hcp Cm, ω-Ti (lower in r²SCAN than its usual form), O₂ molecules and trigonal Se.", "The relaxed crystal is itself among the listed phases, one built by analogy with a form of Gd₄TiO₄Se₄.", "Spin–orbit coupling changes the gap by at most a third, and on average narrows the direct gaps by under a third of the least one, so the bands are taken not to be inverted by it. Its band edges weren't searched for again with spin–orbit coupling, so its gap with that may be too wide.", "At its size, the gap in r²SCAN is typically 20 to 40% too narrow, by our tests, and can be under half the real one."]}, "run_times": {"relaxation_and_ground_state": ["r²SCAN single point, 10 runs (13 atoms, spin-polarised): from 79 s to 3.0 min (both of those: 54 k-points, light settings) on 4 vCPUs (Intel Xeon), summing to 19 min.", "r²SCAN single point, 23 runs (spin-polarised): from 25 s (26 atoms, 30 k-points, light settings) to 3.5 min (26 atoms, 40 k-points, light settings) on 16 vCPUs (Intel Xeon), summing to 25 min.", "r²SCAN relaxation (13 atoms, 81 k-points, spin-polarised, 8 steps): 3.1 min on 16 vCPUs (Intel Xeon).", "r²SCAN single point with band energies, 3 runs (26 atoms, spin-polarised): from 93 s (36 k-points, bands at 14 k-points) to 6.0 min (80 k-points, bands at 179 k-points) on 16 vCPUs (Intel Xeon), summing to 9.7 min.", "r²SCAN+SOC single point with band energies (26 atoms, 36 k-points, bands at 14 k-points): 24 min on 16 vCPUs (Intel Xeon).", "Together these used 18 vCPU-hours."]}}